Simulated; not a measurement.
{"formula": "TiIrSi", "space_group": "Pnma", "property": "optical response and colour of a metal", "method": {"name": "r²SCAN", "program": "dft", "known_error": "In our tests on 21 metals, its reflectance near 633 nm missed the measured one by 4 percentage points in the median, but by 19 to 28 in copper, TiN and AuAl₂, and in an earlier test by 38 in VN."}, "notes": ["The spectrum is that of independent particles, without local fields or spin–orbit coupling. The free electrons' damping isn't calculated, but taken as 0.1 eV. The transitions between bands are smeared by 0.1 eV, and their lifetimes, which would smooth peaks and dips, are left out.", "A reflectance is a flat surface's at normal incidence, and the colour is that of its mirror reflection in daylight. They and ε are means over polarisations. The film is free-standing and has that mean ε, and the sunlight is AM1.5G. The sphere is far smaller than the wavelength, and a value for a range is a mean over photon energy.", "The lowest plasmon is taken as the first energy at which ε₁ rises through zero with an ε₂ under 2, or under 5 if that zero is sharp. The strongest peak of energy loss can lie far higher. Over 8 eV ε₁ often grazes zero, so the plasmon can be many eV wide, and another zero could have counted. Its energy hasn't been tested against measurement."], "values": {"unscreened_plasma_energy_of_free_electrons_eV": 2.49, "least_unscreened_plasma_energy_over_polarisations_eV": 2.17, "polarisation_of_plasmon_and_onset": "along c", "lowest_plasmon_eV": 21.02, "interband_onset_eV": null, "reflectance_percent": {"450 nm": 48, "550 nm": 50, "633 nm": 54, "650 nm": 54}, "permittivity_at_633_nm": {"ε1": 5.4, "ε2": 24}, "interband_ε2": {"0.5 eV": 25, "0.75 eV": 14, "1 eV": 24, "1.25 eV": 27, "1.5 eV": 28, "2 eV": 23, "3 eV": 16, "5 eV": 11}, "colour_CIELAB": {"L*": 76, "a*": 1, "b*": 3, "C*": 3}, "sunlight_absorbed_by_an_opaque_piece_percent": 48, "daylight_through_a_10_nm_film_percent": 22, "width_of_hyperbolic_range_eV": 0.0, "absorption_of_a_small_sphere_in_water_um2_per_um3": {"400 to 700 nm": 12, "700 to 1350 nm": 3.4}, "mean_interband_ε2_from_800_to_2500_nm": 23}, "structure": {"cell": {"a": 6.259, "b": 3.85, "c": 7.199}, "sites": [["Ti", "4c", 0.0229, 0.25, 0.18], ["Ir", "4c", 0.156, 0.25, 0.5621], ["Si", "4c", 0.2726, 0.25, 0.8764]], "relaxed_in": "r²SCAN", "starting_structure": "a calculated one from the Materials Project"}, "ground_state": {"method": "r²SCAN", "program": "dft", "energy_above_hull_meV_per_atom": 0, "magnetic_order": "none"}, "notes_on_the_results": {"notes": ["The DFT code found the electrons' ground state again for the spectrum, with its own PAW datasets, at the structure that an earlier build had relaxed. The spectrum's ε₁ includes, at each photon energy, the part from the empty bands above those that are summed, and from the atoms' cores where their datasets allow that.", "The free electrons' plasma energy is 2.49 eV (2.2 along a, 2.5 along b and 2.7 along c). The plasmon is given for light polarised along c, where the crystal conducts best. That polarisation's ε₁ first rises through zero at 0.71 eV, but with an ε₂ of 16 that is too damped to count as a plasmon. The lowest zero that is sharp, or has little loss, is the plasmon at 21.02 eV.", "Up to 8 eV, the mean ε₂ of the transitions between bands has a local peak of 29 at 1.6 eV. For light polarised along c, the ε₂ of the transitions between bands is already over 1 at 0.3 eV, the lowest energy that is looked at, so no onset is given. A clear window, in which it stays under 1 just above the plasmon, is looked for only where the plasmon lies under 5 eV.", "At 633 nm, by axis, ε is −0.20 + 24i along a, 6.4 + 21i along b and 10 + 27i along c. Depending on the polarisation, it reflects 56% along a, 50% along b and 54% along c, a contrast of 6 points.", "The absorption of a small sphere of it in water has no strong, clear peak between 0.5 and 5 eV, but rises to 38 μm² per μm³ by 5 eV. The sphere's plasmon needs ε₁ near −3.5 and a small ε₂.", "From 3.38 eV to 4.35 eV, ε₁ is negative for one polarisation and positive for another, and that is the widest of several such stretches. But to count as hyperbolic it has to be larger in size than ε₂ in both, and no such range is 0.05 eV wide. Within that stretch it comes nearest at 3.80 eV, where ε is 1.5 + 13i along a, 4.3 + 14i along b and −1.1 + 13i along c.", "ε₁ only grazes zero at the plasmon of 21.02 eV, so a small change in ε₁ would remove that crossing. At energies just above the plasmon it stays under 0.03, and it turns negative again at 21.48 eV. Its widest positive stretch after that is from 21.77 eV to the spectrum's end, at 24.00 eV."]}, "run_times": {"this_property": ["r²SCAN single point with independent-particle optics (12 atoms, 320 k-points, 96 empty bands, k·p interpolation between 160 of the k-points): 2.2 min on 16 vCPUs (Intel Xeon)."]}}